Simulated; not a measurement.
{"property": "adsorption energy", "adsorbate": "MoO2Cl2", "adsorbate_name": "dichlorodioxomolybdenum", "adsorbate_formula": "Cl2MoO2", "surface": "TiN(111), with a full layer of NH in the places of the next N", "series": ["Adsorption of compounds of Mo on TiN(111), with a full layer of NH in the places of the next N, changing the ligands", "Adsorption of MoO2Cl2 on NHx-ended nitrides, changing the nitride", "Adsorption of MoO2Cl2 on TiN(111), changing how the surface is ended"], "definition": "The energy of the slab with one adsorbate, less those of the relaxed clean slab and the free adsorbate, so that a negative one means binding. It has no zero-point, thermal or spin–orbit term.", "method": "Plane-wave PAW DFT, with a dipole correction and Gaussian smearing of 0.2 eV, extrapolated to none. r²SCAN+rVV10 relaxed the slabs at a cutoff of 570 eV with a shifted 2×2 mesh, and their energies are single points with a shifted 3×3 mesh. rev-vdW-DF2 and vdW-DF2 each relaxed the lowest structure and its references again, with no search of its own (so a looser form may be lower in it) and with the slab scaled to its own lattice, at 510 eV (570 for vdW-DF2). The free adsorbate is in a box, at Γ with 0.01 eV of smearing. The DFT code's cutoffs are the middle of a smooth edge, and its single points have its search for lower electronic states. Its runs with the adsorbate are spin-polarised, with a free moment.", "slab": "The slab was cut from the bulk crystal, with 7 atomic layers, of which 4 are Ti. The lowest 3 are held at the bulk's places. A held layer of O covers its back. Its cell has 48 Ti, 48 N, 12 H and 12 O, and one adsorbate on one side, which is 1.08 per nm².", "search": "The learned potential PET-MAD with D3 and another learned potential proposed poses from 208 starts and 48 further moves. DFT took a few steps in 10 trials, and went on to relax 4. The search was for the whole molecule, and didn't look for its reactions, whose products may lie much lower. Starts were put in contact, so a barrier may lie between the gas and a structure here.", "known_errors": "This sort of face wasn't checked against measurements. On others r²SCAN+rVV10 mostly bound small adsorbates too strongly, with mean errors of 23% for atoms, radicals and CO on bare metals, 31% for other molecules there and 41% on bare conducting compounds. Against the RPA on its own structures, on Cu, Ru, Mo and TiN, r²SCAN+rVV10 bound molecules more strongly by 0.42 eV on average (44%, in 38 cases), and atoms and radicals by 0.45 eV (12%, in 17). rev-vdW-DF2 did so by 21% and 13%. In 70 random cases, two searches that were at least as thorough as this one differed by over 0.05 eV in five (by up to 1.2 eV, or about 50%), and in a sixth only one of them found a minimum with the molecule whole. So a lower structure is missed in a few per cent or more. In 25 cases, 1.3 to 2 times the area moved the energy by 0.02 eV on average (1%), and 0.19 at most. On ten metallic faces two more held layers moved CO's and O's energies by 0.06 eV on average (2%), and by 0.13 at most.", "notes": ["The full, ordered layer is an idealised ending."], "adsorption_energy_eV": {"r²SCAN+rVV10": -1.15, "rev-vdW-DF2": -0.93, "vdW-DF2": -1.05}, "log10_of_the_desorption_rate_per_s": {"about": "Only an estimate, which takes the binding energy for the barrier. Its prefactor of 1e16 per second is assumed, and could be off by two or three powers of ten. Each 0.1 eV of error in the energy is about another, and r²SCAN+rVV10 mostly binds too strongly, so the true rate is probably higher, and may lie outside the range. A reaction may come first.", "150 °C": {"r²SCAN+rVV10": 2, "range_over_the_functionals": [2, 5]}, "300 °C": {"r²SCAN+rVV10": 6, "range_over_the_functionals": [6, 8]}}, "in_r²SCAN+rVV10": {"geometry": {"about": "A bond here is a distance within 0.4 Å of the sum of two covalent radii, or 0.3 Å with H.", "binding": "No atom of it is within bonding distance of the surface. It accepts 2 hydrogen bonds.", "hydrogen_bonds_ang": [{"surface N–H···O": 2.11}, {"surface N–H···O": 2.14}], "height_of_its_lowest_O_over_the_outermost_N_ang": 2.72, "its_most_changed_bonds_free_and_adsorbed_ang": {"Mo–Cl": [[2.249, 2.316], [2.249, 2.278]], "Mo–O": [[1.675, 1.715], [1.675, 1.712]]}, "largest_move_in_the_slab_but_for_H_ang": {"N": 0.03}, "shortest_distance_to_its_periodic_images_ang": 7.2}, "parts_of_the_energy_eV": {"straining_the_slab": 0.08, "straining_the_adsorbate": 0.24, "joining_the_two_in_those_shapes": -1.47}, "rVV10's_term_within_the_whole_eV": -0.3, "bader_charges_e": {"net_on_the_adsorbate's_atoms": -0.64, "at_its_closest_bonds_before_and_after": {"surface H (which had bonds to 1 N)": [0.35, 0.42], "adsorbate O (which had bonds to 1 Mo)": [-0.75, -0.91]}}, "dipole_of_the_free_adsorbate_debye": 1.22, "work_function_clean_and_covered_eV": [2.49, 4.88], "moments_muB": {"free_adsorbate": 0.0, "clean_slab": 0.0, "slab_with_the_adsorbate": 0.7, "of_which_on_the_adsorbate_by_hirshfeld": 0.68}, "vibrations": {"about": "Harmonic and unscaled. The slab is fixed. Modes against the surface are rough, and those under 100 cm⁻¹ aren't listed.", "free_per_cm": [1036, 1007, 458, 440, 344, 240, 207, 177, 117], "adsorbed_per_cm": [936, 911, 422, 370, 305, 205, 190, 168, 113], "change_of_zero_point_energy_on_adsorption_eV": -0.01}, "other_relaxed_structures": [{"binding": "No atom of it is within bonding distance of the surface. It accepts 2 hydrogen bonds.", "spin": "Unlike the main structure, this one was calculated without spin, and wasn't tested for a magnetic state."}, {"binding": "No atom of it is within bonding distance of the surface. It accepts 1 hydrogen bond.", "spin": "Unlike the main structure, this one was calculated without spin, and wasn't tested for a magnetic state."}], "structure": {"about": "In Å, from the slab's nearest atom, with z along the outward normal.", "cell_ang": [[10.347, 0.0, 0.0], [-5.174, 8.961, 0.0], [0.0, 0.0, 31.0]], "adsorbate": ["Mo 1.55 -0.17 2.45", "O 0.59 1.05 1.73", "O 1.28 -1.73 1.78", "Cl 1.32 -0.18 4.72", "Cl 3.78 0.40 2.24"], "nearest_atoms_of_the_slab": ["H 0.00 0.00 0.00", "H 2.47 -1.66 0.01", "H 0.02 2.75 0.02", "H 0.07 -3.00 0.02", "H 5.07 -0.10 0.02", "H 2.56 1.40 0.01", "N -0.02 -0.11 -1.01", "N 2.57 -1.60 -1.00", "N -0.01 2.87 -0.99", "N -0.01 -3.09 -0.99", "N 2.57 1.39 -1.00", "N 5.16 -0.11 -0.99", "H 5.13 2.86 0.03", "H 2.56 -4.57 0.03", "H -2.58 1.37 0.03", "Ti 0.85 1.39 -2.07", "Ti 0.84 -1.59 -2.06"]}}, "as_the_other_functionals_relaxed_it": {"rev-vdW-DF2": {"lattice_longer_by_percent": 0.1, "distance_from_its_Mo_to_H_ang": 3.01}, "vdW-DF2": {"lattice_longer_by_percent": 2.5, "distance_from_its_Mo_to_H_ang": 3.16}}, "orbital_levels_from_the_vacuum_eV": {"about": "An empty level within 1.2 eV of the vacuum is left out.", "r²SCAN+rVV10": {"free_adsorbate": {"highest_filled": -8.68, "lowest_empty": -4.51}}}, "runs_below": "They are those on the slab with its adsorbate, and any that ran out of memory. The references' had like inputs, and are left out with their warnings. The first steps were stopped after six on purpose, which the DFT code can call a failure.", "run_times": ["relaxations with a learned potential, and not DFT (125 atoms): 25 s on one shared H100.", "search for poses with the learned potential PET-MAD-S 1.6.0 and D3 (125 atoms): 1,240 s on 16 vCPUs (AMD EPYC).", "r²SCAN+rVV10 first steps from several poses in the DFT code, 3 runs (125 atoms): 520 to 1,102 s each on 8 vCPUs (AMD EPYC).", "r²SCAN+rVV10 relaxation, 5 runs (125 atoms): 115 to 664 s each on 8 vCPUs (AMD EPYC).", "r²SCAN+rVV10 forces at displaced structures, for vibrations, in the DFT code (125 atoms): 2,679 s on 8 vCPUs (AMD EPYC).", "r²SCAN+rVV10 single point (125 atoms): 1,462 s on 16 vCPUs (AMD EPYC).", "run in the DFT code that needed more memory: 1,110 s on 16 vCPUs (AMD EPYC).", "r²SCAN+rVV10 single point (125 atoms): 437 s on 32 vCPUs (AMD EPYC).", "r²SCAN+rVV10 single point, 3 runs (125 atoms): 1,028 to 1,255 s each on 8 vCPUs (AMD EPYC).", "run in the DFT code that needed more memory, 3 runs: 320 to 435 s each on 8 vCPUs (AMD EPYC).", "rev-vdW-DF2 relaxation (125 atoms): 907 s on 8 vCPUs (AMD EPYC).", "rev-vdW-DF2 single point (125 atoms): 412 s on 16 vCPUs (AMD EPYC).", "vdW-DF2 relaxation (125 atoms): 343 s on 16 vCPUs (AMD EPYC).", "vdW-DF2 single point (125 atoms): 632 s on 16 vCPUs (AMD EPYC).", "r²SCAN+rVV10 forces at displaced structures, for vibrations, in the DFT code (125 atoms): 2,681 s on 16 vCPUs (AMD EPYC)."]}